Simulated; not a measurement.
{"formula": "AgZn8Ga2", "space_group": "C2/m", "property": "orbital make-up of the electronic states", "method": {"name": "r²SCAN, with Löwdin's projections of the states", "program": "our DFT code", "known_error": "In our tests on 61 crystals, our DFT code and VASP agreed within 0.05 eV on a centre and 1 point on a share nine times in ten, but another choice of orbitals often changes a share by 10 to 60% of itself, and typically moves a centre by 0.1 eV, or by 0.3 for an early metal's d and 0.7 for a metal's p."}, "notes": ["Our DFT code projects the states on free atoms' orbitals, made orthogonal by Löwdin's method, and our own script averages over energy, so counts and shares are approximate.", "A shell's centre is the mean energy of the middle 80% of its filled states, over all its element's atoms, and its marks are the means around their 10% and 90% points. Its count includes its share of the bonds, so a formally empty shell has one too.", "In our tests against measurement (in arXiv:1505.05245 and arXiv:2007.11150), r²SCAN put the d states of Zn and Cd 1.6 to 3.2 eV too high.", "Energies are from the Fermi level, and states are counted down to −12 eV, or −17 for Zn 3d, Ga 4s and Ga 4p. A shell may have gaps between its marks, so its centre is a mean and needn't be a level. Weight in a distant band can pull a mark far out, and the centre too.", "Densities of states are of both spins, and are converged to about 5%, except beside narrow peaks and in dips. Those at the Fermi level are averaged over about 0.1 eV, so beside a steep edge they take in its tail."], "caution": "Some of these results are doubtful; see the notes after them.", "values": {"filled_shells": {"Ag 4d": {"electrons_per_atom": 9.8, "centre_eV": -5.78, "lower_mark_eV": -7.3, "upper_mark_eV": -4.8}, "Zn 3d": {"electrons_per_atom": 10.0, "centre_eV": -7.93, "lower_mark_eV": -8.5, "upper_mark_eV": -7.4}, "Ga 4s": {"electrons_per_atom": 1.6, "centre_eV": -6.76, "lower_mark_eV": -10.0, "upper_mark_eV": -2.2}, "Ga 4p": {"electrons_per_atom": 3.4, "centre_eV": -3.57, "lower_mark_eV": -8.1, "upper_mark_eV": -0.7}}, "states_at_the_fermi_level_per_eV_per_atom": 0.21, "mean_states_per_eV_per_atom_in_ranges_from_the_fermi_level": {"−1.5 to 0 eV": 0.26, "−0.3 to 0 eV": 0.21, "0 to 0.3 eV": 0.24, "0 to 1.5 eV": 0.29}, "shares_at_the_fermi_level_percent": {"Ga 4p": 29, "Ga 4s": 4, "Zn 3d": 2, "Ag 4d": 1, "the rest": 63}, "states_at_the_fermi_level_per_eV_per_atom_of_its_element": {"Ag 4d": 0.031, "Zn 3d": 0.006, "Ga 4s": 0.052, "Ga 4p": 0.34}}, "structure": {"cell": {"a": 6.674, "b": 12.562, "c": 4.42, "beta": 107.24}, "sites": [["Ag", "2a", 0, 0, 0], ["Zn", "4g", 0, 0.2121, 0], ["Zn", "4i", 0.4051, 0, 0.2111], ["Zn", "8j", 0.2081, 0.1073, 0.6555], ["Ga", "4h", 0, 0.3011, 0.5]], "relaxed_in": "r²SCAN", "starting_structure": "a calculated one from the Alexandria database"}, "ground_state": {"method": "r²SCAN", "program": "our DFT code", "energy_above_hull_meV_per_atom": 114, "magnetic_order": "none"}, "notes_on_the_results": {"notes": ["Within 1.5 eV of the Fermi level the density of states, per eV and atom and averaged over about 0.1 eV, is highest (0.34) at the upper end of that range. Within 1.5 eV of the Fermi level it is lowest (0.21) at −0.05 eV.", "The rest of the states lies in shells that aren't named, such as most elements' outer s, or in no orbital, as between the atoms. At the Fermi level it is so large that the named shells are a poor description. Most metals' empty p shells aren't projected on, so their neighbours' counts and shares take in part of that weight."]}, "run_times": {"this_property": ["Our DFT code, r²SCAN single point with density of states (11 atoms, 324 k-points, 2,304-point k-mesh for the density of states): 75 s on 16 vCPUs (Intel Xeon)."]}}